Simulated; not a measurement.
{"formula": "YNiRh", "space_group": "Imma", "property": "orbital make-up of the electronic states", "method": {"name": "r²SCAN, with Löwdin's projections of the states", "program": "our DFT code", "known_error": "In our tests on 61 crystals, our DFT code and VASP agreed within 0.05 eV on a centre and 1 point on a share nine times in ten, but another choice of orbitals often changes a share by 10 to 60% of itself, and typically moves a centre by 0.1 eV, or by 0.3 for an early metal's d and 0.7 for a metal's p."}, "notes": ["Our DFT code projects the states on free atoms' orbitals, made orthogonal by Löwdin's method, and our own script averages over energy, so counts and shares are approximate.", "A shell's centre is the mean energy of the middle 80% of its filled states, over all its element's atoms, and its marks are the means around their 10% and 90% points. Its count includes its share of the bonds, so a formally empty shell has one too.", "Energies are from the Fermi level, and states are counted down to −12 eV, or −17 for Y 4d. A shell may have gaps between its marks, so its centre is a mean and needn't be a level. Weight in a distant band can pull a mark far out, and the centre too.", "Densities of states are of both spins, and are converged to about 5%, except beside narrow peaks and in dips. Those at the Fermi level are averaged over about 0.1 eV, so beside a steep edge they take in its tail.", "The rest of the states lies in shells that aren't named, such as most elements' outer s, or in no orbital, as between the atoms. Most metals' empty p shells aren't projected on, so their neighbours' counts and shares take in part of that weight.", "The d shell of Y is wide enough to take in part of the neighbours' states, so its weight in the filled states and at the Fermi level can be too high."], "values": {"filled_shells": {"Y 4d": {"electrons_per_atom": 2.2, "centre_eV": -2.63, "lower_mark_eV": -4.5, "upper_mark_eV": -0.6}, "Ni 3d": {"electrons_per_atom": 8.8, "centre_eV": -1.83, "lower_mark_eV": -3.3, "upper_mark_eV": -0.7}, "Rh 4d": {"electrons_per_atom": 8.4, "centre_eV": -2.71, "lower_mark_eV": -4.3, "upper_mark_eV": -0.9}}, "states_at_the_fermi_level_per_eV_per_atom": 0.92, "mean_states_per_eV_per_atom_in_ranges_from_the_fermi_level": {"−1.5 to 0 eV": 1.38, "−0.3 to 0 eV": 0.74, "0 to 0.3 eV": 0.86, "0 to 1.5 eV": 0.63}, "shares_at_the_fermi_level_percent": {"Ni 3d": 38, "Rh 4d": 28, "Y 4d": 19, "the rest": 15}, "states_at_the_fermi_level_per_eV_per_atom_of_its_element": {"Y 4d": 0.52, "Ni 3d": 1.04, "Rh 4d": 0.79}}, "structure": {"cell": {"a": 5.001, "b": 5.376, "c": 7.277}, "sites": [["Y", "4e", 0, 0.25, 0.6199], ["Ni", "4c", 0.25, 0.25, 0.25], ["Rh", "4a", 0, 0, 0]], "relaxed_in": "r²SCAN", "starting_structure": "a calculated one, made by putting other elements into a structure from the Materials Project or the Crystallography Open Database and relaxing it with the learned potential PET-OMat"}, "ground_state": {"method": "r²SCAN", "program": "our DFT code", "energy_above_hull_meV_per_atom": 22, "magnetic_order": "none"}, "notes_on_the_results": {"notes": ["Within 1.5 eV of the Fermi level the density of states, per eV and atom and averaged over about 0.1 eV, is highest (2.72) at −1.15 eV. It stays above half of that from −2.38 to −0.93 eV, which reaches beyond those 1.5 eV. Within 1.5 eV of the Fermi level it is lowest (0.43) at +0.35 eV."]}, "run_times": {"this_property": ["Our DFT code, r²SCAN single point with density of states (6 atoms, 9×9×9 k-mesh, 16×16×16 k-mesh for the density of states): 18 s on 16 vCPUs (AMD EPYC)."]}}